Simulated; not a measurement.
{"material": "amorphous SiO₂/largely crystalline HfO₂ with an oxide layer of 50% Eu and 50% La", "family": "dipole layers between amorphous silica and largely crystalline hafnia", "design": {"dopant": "La", "codopant": "Eu", "share": 50}, "added_cations_1e14_per_cm2": {"Eu": 3.63, "La": 3.63}, "method": "Learned potentials made this structure. NEP89 quenched the two films, and PET-MAD relaxed them, and then, with every mass set to 25 u, melted the middle of the stack at 5000 K, held it at 3200 K for 4.5 ps, cooled it to 1400 K in 9 ps and then to 100 K, and relaxed it. r²SCAN in VASP at 420 eV (PAW, Γ point, dipole correction) then relaxed it for up to 12 steps, towards 0.12 eV/Å. Atoms tagged 0 stayed where the potentials put them, and those tagged 2 moved as one body. A threshold shift is the vacuum step of a blank, which is the same stack with a layer of HfO₂, less this stack's. The learned potential is poor for open 4f shells, so it melted Y in place of Eu, and only the DFT relaxation tells the two apart. There Eu is trivalent, with its 4f electrons held in the core, so their levels are left out of the gap. Our DFT code has no PAW file of Eu, Gd or Yb with 4f in the core, so VASP calculated these cells. The undoped ones are our DFT code's.", "check_against_measurements": "This method missed its check: for six elements, differences between mean shifts were 0.32 V off, where 0.25 was allowed and predicting no change gives 0.44. That supports a large change's direction, and not its size. The other quantities are unchecked. No measured shift was compared for Eu.", "limits": "There is no silicon channel, gate metal or fixed charge, and the layer was put at the interface by hand. The potentials have no explicit long-range electrostatics. PET-MAD's energies favour large dipoles more than r²SCAN's do, so it probably exaggerates differences between layers. The slab's free faces can set its gap. The melt's height is fixed by an assumed volume for each oxide, which the added thickness mostly repeats.", "note": "This is one small glass. Its step scatters from glass to glass by 0.6 to 1.2 V, depending on the layer, so only the mean of many is a prediction. A state's shares are of its weight inside VASP's PAW spheres, and another division would give other shares.", "zero_of_the_shifts": "The blank only adds HfO₂ to HfO₂, which should shift nothing, yet its vacuum step lies 0.26 ± 0.05 V from that of the stack with no layer, for an unknown cause. So the zero of these shifts is unsure by about that much, and those from the blank were mostly more negative than the measured ones.", "threshold_shift_of_all_cells_V": {"mean": -0.536, "standard_error": 0.068, "cells": 127, "mean_from_the_stack_with_no_layer": -0.275}, "r2SCAN": {"vacuum_step_hafnia_less_silica_eV": -0.588, "slab_gap_eV": 4.357, "highest_filled_state_shares": {"O": 0.95, "Si": 0.0, "Hf": 0.05, "Eu": 0.0, "La": 0.0}, "lowest_empty_state_shares": {"O": 0.14, "Si": 0.0, "Hf": 0.68, "Eu": 0.03, "La": 0.15}, "threshold_shift_V": -0.557, "largest_force_left_eV_per_angstrom": 0.103, "dopants": {"Eu": {"effective_coordination_number": 5.03, "oxygen_bond_angstrom": 2.285, "share_of_its_oxygens_on_Si": 0.25, "share_of_its_oxygens_on_Hf": 0.75}, "La": {"effective_coordination_number": 5.14, "oxygen_bond_angstrom": 2.409, "share_of_its_oxygens_on_Si": 0.52, "share_of_its_oxygens_on_Hf": 0.56}}, "Si_O_Si_bridges": 40, "oxygens_on_one_Si": 16, "O_O_bonds": 0}, "structure_from_the_learned_potentials": {"cell_angstrom": [10.5, 10.5, 29.0], "elements": "O O O O O O O O O Si O O Si Si O Si Si Si O O O O O O O Si O O O O O Si O O O O O O O O O O Si Si Si O Si O O O Si O O O Si Si O O Si Si Si O Si O Si Si O O Si O Si Si O Hf O O Hf Hf Hf O O Hf Hf O O O O Hf O O O O Hf Hf Hf Hf Hf O O O O Hf Hf O O O Hf O Hf O O O Hf Hf O O Hf O O Hf O Hf O O O Hf Hf O O O O O O Hf O O O O O O O O O O O Eu La La O Eu O O Eu O O O O O La La O O Eu O", "tags": "01101110110101000101001000100111001000011100110111111101000100000100111121112212122111121122111111222112222212221121222222121221111122122212111111111111111111111111", "positions_angstrom": [[2.528, 2.356, 7.625], [3.067, 7.84, 10.832], [9.866, 9.892, 13.373], [9.384, 2.866, 5.352], [0.534, 1.301, 12.295], [1.735, 3.594, 12.08], [9.708, 10.394, 10.687], [5.701, 1.542, 8.01], [4.973, 2.021, 10.524], [2.68, 6.875, 9.559], [9.777, 0.232, 5.621], [8.54, 9.428, 18.648], [1.121, 2.605, 8.399], [9.618, 0.452, 12.216], [4.651, 5.591, 5.082], [5.046, 5.304, 8.236], [5.757, 1.38, 6.397], [9.254, 9.295, 9.613], [10.267, 6.33, 7.437], [9.732, 3.243, 11.14], [6.161, 8.542, 7.739], [0.676, 4.146, 8.242], [7.113, 2.808, 15.702], [8.3, 8.687, 6.07], [2.06, 7.514, 8.222], [2.782, 2.344, 6.006], [5.12, 10.081, 9.695], [6.246, 7.569, 5.296], [6.214, 5.723, 7.204], [7.681, 9.124, 9.788], [10.107, 7.97, 10.002], [10.278, 6.448, 10.52], [2.756, 3.814, 5.318], [6.211, 10.37, 5.923], [7.459, 2.487, 10.02], [10.495, 1.789, 7.557], [9.468, 9.701, 8.076], [2.093, 6.323, 5.913], [4.251, 1.66, 5.784], [4.16, 6.226, 9.299], [1.265, 2.142, 9.908], [6.517, 5.57, 14.94], [6.706, 8.83, 6.242], [8.045, 3.649, 5.938], [4.558, 7.624, 11.589], [3.304, 0.312, 11.582], [3.29, 5.213, 5.901], [7.742, 10.116, 15.291], [9.94, 6.206, 12.046], [5.747, 7.783, 10.5], [4.79, 0.479, 11.056], [5.652, 4.061, 9.039], [5.919, 0.117, 12.166], [1.403, 6.059, 10.253], [1.117, 7.121, 6.951], [8.175, 2.844, 11.464], [1.428, 1.684, 5.357], [7.371, 4.934, 5.11], [9.78, 4.975, 8.203], [0.732, 2.622, 11.359], [6.162, 5.963, 5.599], [6.855, 2.518, 5.962], [9.676, 9.382, 6.505], [8.59, 4.231, 7.378], [10.389, 1.69, 5.925], [6.153, 8.899, 9.366], [3.717, 4.89, 7.431], [0.492, 8.458, 6.26], [8.374, 2.567, 16.654], [9.297, 5.485, 9.643], [5.963, 2.501, 9.345], [0.237, 6.689, 15.124], [3.656, 8.882, 23.918], [2.862, 4.761, 16.175], [0.304, 10.02, 17.64], [2.096, 4.933, 18.094], [1.907, 2.481, 23.488], [1.907, 7.73, 23.485], [9.007, 0.812, 19.639], [7.159, 6.441, 23.854], [3.869, 6.497, 16.166], [3.656, 5.066, 22.387], [5.407, 7.729, 23.486], [3.812, 4.936, 14.279], [9.047, 6.327, 18.298], [3.675, 2.956, 16.05], [7.098, 7.846, 17.076], [0.16, 10.316, 22.387], [8.047, 1.33, 17.765], [1.152, 5.315, 15.259], [0.155, 3.632, 23.911], [5.406, 9.196, 22.098], [1.947, 10.022, 18.942], [5.293, 0.994, 19.709], [5.31, 4.88, 19.516], [10.022, 8.147, 18.174], [6.128, 9.708, 13.958], [3.064, 9.283, 17.533], [0.158, 6.442, 23.854], [3.658, 1.192, 23.86], [1.908, 3.945, 22.096], [7.227, 9.904, 17.168], [4.988, 6.793, 14.366], [8.909, 9.2, 22.094], [1.909, 1.219, 21.906], [8.91, 6.471, 21.9], [8.907, 2.479, 23.481], [0.158, 8.883, 23.912], [7.598, 5.913, 16.692], [7.154, 3.63, 23.907], [5.404, 1.217, 21.9], [7.158, 1.19, 23.851], [9.042, 4.596, 19.42], [2.193, 6.216, 19.655], [5.407, 6.468, 21.902], [0.103, 7.753, 16.343], [5.405, 2.48, 23.481], [8.906, 3.948, 22.093], [8.912, 1.22, 21.898], [0.156, 5.065, 22.386], [1.91, 6.467, 21.903], [7.157, 10.314, 22.385], [4.07, 6.767, 19.274], [3.657, 3.633, 23.914], [1.862, 0.166, 14.953], [7.156, 5.065, 22.386], [3.657, 10.315, 22.392], [0.362, 5.056, 20.218], [3.642, 10.467, 20.23], [9.163, 6.147, 15.029], [3.421, 4.644, 20.361], [4.312, 8.528, 12.951], [1.91, 9.194, 22.094], [8.908, 7.732, 23.482], [5.967, 5.466, 17.76], [3.657, 6.44, 23.858], [0.157, 1.191, 23.858], [5.404, 3.946, 22.092], [5.462, 10.427, 17.919], [7.158, 8.881, 23.911], [7.116, 0.37, 20.263], [5.103, 2.883, 19.238], [5.138, 8.628, 15.401], [0.24, 0.031, 20.248], [8.352, 1.457, 12.357], [8.013, 5.996, 13.15], [1.986, 9.662, 12.934], [5.472, 3.052, 14.274], [7.418, 3.944, 12.376], [4.72, 7.904, 17.52], [7.21, 4.84, 20.227], [4.587, 6.175, 12.298], [3.498, 0.712, 16.28], [6.727, 7.723, 13.421], [1.019, 7.457, 13.921], [9.777, 2.684, 19.472], [2.363, 1.351, 18.245], [9.725, 2.111, 15.932], [1.76, 2.877, 19.771], [2.11, 5.588, 12.793], [5.061, 0.781, 14.725], [1.163, 7.938, 19.275], [10.286, 0.103, 15.532], [8.484, 4.03, 17.482]]}, "structure_after_r2SCAN": {"cell_angstrom": [10.5, 10.5, 29.0], "elements": "O O O O O O O O O Si O O Si Si O Si Si Si O O O O O O O Si O O O O O Si O O O O O O O O O O Si Si Si O Si O O O Si O O O Si Si O O Si Si Si O Si O Si Si O O Si O Si Si O Hf O O Hf Hf Hf O O Hf Hf O O O O Hf O O O O Hf Hf Hf Hf Hf O O O O Hf Hf O O O Hf O Hf O O O Hf Hf O O Hf O O Hf O Hf O O O Hf Hf O O O O O O Hf O O O O O O O O O O O Eu La La O Eu O O Eu O O O O O La La O O Eu O", "tags": "01101110110101000101001000100111001000011100110111111101000100000100111121112212122111121122111111222112222212221121222222121221111122122212111111111111111111111111", "positions_angstrom": [[2.528, 2.356, 7.625], [3.116, 7.808, 10.855], [9.978, 9.756, 13.299], [9.384, 2.866, 5.352], [0.58, 1.253, 12.304], [1.77, 3.543, 12.087], [9.801, 10.364, 10.652], [5.701, 1.542, 8.01], [5.04, 1.988, 10.552], [2.709, 6.883, 9.552], [9.777, 0.232, 5.621], [8.788, 9.182, 18.555], [1.121, 2.605, 8.399], [9.694, 0.366, 12.199], [4.651, 5.591, 5.082], [5.046, 5.304, 8.236], [5.757, 1.38, 6.397], [9.277, 9.272, 9.608], [10.267, 6.33, 7.437], [9.746, 3.186, 11.164], [6.161, 8.542, 7.739], [0.676, 4.146, 8.242], [7.392, 2.715, 15.666], [8.3, 8.687, 6.07], [2.06, 7.514, 8.222], [2.782, 2.344, 6.006], [5.123, 10.059, 9.662], [6.246, 7.569, 5.296], [6.214, 5.723, 7.204], [7.7, 9.135, 9.793], [10.11, 7.928, 9.983], [10.34, 6.417, 10.513], [2.756, 3.814, 5.318], [6.211, 10.37, 5.923], [7.502, 2.434, 9.976], [10.495, 1.789, 7.557], [9.468, 9.701, 8.076], [2.093, 6.323, 5.913], [4.251, 1.66, 5.784], [4.186, 6.246, 9.281], [1.273, 2.134, 9.903], [6.66, 5.467, 14.948], [6.706, 8.83, 6.242], [8.045, 3.649, 5.938], [4.628, 7.583, 11.603], [3.353, 0.282, 11.563], [3.29, 5.213, 5.901], [7.888, 9.926, 15.194], [10.076, 6.165, 12.047], [5.781, 7.762, 10.484], [4.842, 0.435, 11.045], [5.647, 4.047, 9.036], [5.979, -0.006, 12.114], [1.453, 6.036, 10.22], [1.117, 7.121, 6.951], [8.199, 2.723, 11.443], [1.428, 1.684, 5.357], [7.371, 4.934, 5.11], [9.78, 4.975, 8.203], [0.754, 2.579, 11.373], [6.162, 5.963, 5.599], [6.855, 2.518, 5.962], [9.676, 9.382, 6.505], [8.59, 4.231, 7.378], [10.389, 1.69, 5.925], [6.177, 8.889, 9.363], [3.717, 4.89, 7.431], [0.492, 8.458, 6.26], [8.647, 2.383, 16.602], [9.321, 5.462, 9.659], [5.985, 2.489, 9.345], [0.385, 6.581, 15.091], [3.971, 8.543, 23.847], [3.048, 4.61, 16.126], [0.581, 9.834, 17.706], [2.36, 4.708, 18.056], [2.222, 2.142, 23.417], [2.223, 7.391, 23.415], [9.321, 0.529, 19.549], [7.474, 6.102, 23.784], [4.103, 6.299, 16.177], [3.971, 4.727, 22.316], [5.722, 7.39, 23.416], [3.95, 4.82, 14.234], [9.32, 6.113, 18.273], [3.871, 2.818, 16.032], [7.372, 7.619, 16.984], [0.476, 9.978, 22.316], [8.347, 1.072, 17.641], [1.332, 5.244, 15.272], [0.47, 3.293, 23.84], [5.721, 8.858, 22.027], [2.248, 9.735, 18.984], [5.602, 0.718, 19.671], [5.604, 4.597, 19.499], [10.28, 7.929, 18.172], [6.256, 9.586, 13.914], [3.284, 9.016, 17.528], [0.473, 6.103, 23.783], [3.974, 0.853, 23.789], [2.223, 3.607, 22.025], [7.472, 9.674, 17.077], [5.131, 6.672, 14.368], [9.224, 8.862, 22.023], [2.224, 0.88, 21.835], [9.226, 6.132, 21.829], [9.222, 2.14, 23.41], [0.473, 8.545, 23.841], [7.842, 5.69, 16.664], [7.469, 3.291, 23.836], [5.719, 0.878, 21.829], [7.473, 0.852, 23.78], [9.333, 4.361, 19.373], [2.469, 5.956, 19.639], [5.722, 6.13, 21.832], [0.223, 7.676, 16.284], [5.72, 2.141, 23.41], [9.222, 3.61, 22.022], [9.228, 0.882, 21.827], [0.472, 4.726, 22.315], [2.225, 6.129, 21.832], [7.472, 9.975, 22.314], [4.34, 6.492, 19.327], [3.972, 3.294, 23.843], [2.056, -0.028, 14.891], [7.471, 4.727, 22.315], [3.972, 9.976, 22.321], [0.66, 4.778, 20.164], [3.993, 10.113, 20.184], [9.33, 5.996, 15.002], [3.714, 4.344, 20.299], [4.38, 8.464, 12.972], [2.225, 8.855, 22.023], [9.224, 7.393, 23.412], [6.25, 5.261, 17.773], [3.972, 6.102, 23.787], [0.473, 0.852, 23.787], [5.72, 3.608, 22.021], [5.743, 10.178, 17.882], [7.473, 8.543, 23.84], [7.432, 0.106, 20.188], [5.439, 2.606, 19.199], [5.313, 8.507, 15.378], [0.501, -0.312, 20.22], [8.395, 1.332, 12.321], [8.114, 5.859, 13.099], [2.051, 9.553, 12.847], [5.652, 2.945, 14.307], [7.408, 3.791, 12.364], [5.018, 7.674, 17.594], [7.51, 4.542, 20.179], [4.669, 6.12, 12.277], [3.729, 0.467, 16.258], [6.801, 7.605, 13.356], [1.153, 7.353, 13.882], [10.033, 2.419, 19.412], [2.694, 1.064, 18.298], [10.006, 1.965, 15.869], [2.026, 2.655, 19.675], [2.243, 5.515, 12.765], [5.31, 0.687, 14.69], [1.451, 7.658, 19.224], [10.477, -0.13, 15.552], [8.768, 3.817, 17.47]]}, "run_times": ["melt and quench of 2 cells with the learned potential PET-MAD, 64 runs (164 atoms): 2,066 to 4,894 s each on 4 vCPUs (AMD EPYC, Intel Xeon).", "r²SCAN relaxation in VASP, 127 runs (164 atoms): 2,316 to 6,812 s each on 16 vCPUs (AMD EPYC, Intel Xeon).", "HSE06 single point in VASP, 4 runs (164 atoms): 1,960 to 2,099 s each on 16 vCPUs (AMD EPYC)."]}